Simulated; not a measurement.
{"formula": "GaAlSb2", "space_group": "P-4m2", "property": "phonon spectrum", "method": {"name": "harmonic phonons by finite displacements in r²SCAN+rVV10", "program": "The DFT code for the forces and phonopy 4.13 for the interpolation, with our own scripts for the force constants and sums", "known_error": "In our tests of r²SCAN on insulators without moments, the highest optical frequency at Γ, without any longitudinal shift, was typically 1.3% from the measured one (91 crystals) and the entropy at 298 K 1.2% (62), with nine in ten within about 6 and 4%, but one soft polar mode was 30% too low."}, "notes": ["The force constants are from frozen waves at 7 distinct wavevectors, on a superlattice that is at least 12 Å across.", "The LO–TO splitting is from Born charges and ε∞ found by perturbation theory with r²SCAN.", "The optical frequencies at Γ are without the shift of the longitudinal modes.", "The sums over the modes are given whether or not the crystal survives to each temperature, and leave out anharmonicity and thermal expansion.", "An instability between the calculated wavevectors could be missed, as could a weak one to a uniform strain.", "The Debye temperature is that of a Debye spectrum with the same mean frequency, and can lie far from the usual one, which rests on the sound waves.", "The dispersion's lines are in the reciprocal axes of the conventional cell, and run from Γ up to the wave that doubles the primitive cell. A point with * is interpolated, which is least sure for the lowest branches, and can make a real mode imaginary. At ζ = 0 the longitudinal modes have their shift for that direction.", "The values leave out spin–orbit coupling.", "The remaining notes are on the crystal's structure and ground state.", "Without spin–orbit coupling, a narrow gap in r²SCAN+rVV10 of a compound of Sb, Te, Hg or Tl can be too wide as well as too narrow.", "With spin–orbit coupling a gap in r²SCAN+rVV10 is usually too narrow, so it needn't be nearer the real one than the gap without."], "structure": {"cell": {"a": 4.338, "c": 6.129}, "sites": [["Ga", "1a", 0, 0, 0], ["Al", "1c", 0.5, 0.5, 0.5], ["Sb", "2g", 0, 0.5, 0.2487]], "relaxed_in": "r²SCAN+rVV10", "starting_structure": "an ordered model of a disordered alloy, made by putting other elements into a structure from the Materials Project or the Crystallography Open Database and relaxing it with the learned potential PET-OMat"}, "values": {"has_imaginary_modes": false, "highest_frequency_cm-1": 340, "optical_frequencies_at_gamma_cm-1": [63, 63, 159, 211, 211, 217, 314, 314, 333], "highest_longitudinal_frequency_at_gamma_cm-1": 340, "frequencies_at_zone_boundary_cm-1": {"R": [44, 45, 50, 52, 152, 157, 205, 211, 213, 315, 318, 325], "Z": [52, 52, 61, 61, 101, 114, 207, 207, 227, 305, 305, 340], "X": [55, 64, 80, 90, 127, 127, 196, 208, 216, 303, 308, 317], "M": [55, 62, 62, 70, 156, 162, 205, 206, 206, 298, 324, 324], "A": [76, 88, 88, 96, 138, 144, 194, 194, 210, 299, 305, 305]}, "dispersion_cm-1": {"(ζ, 0, 0)": {"ζ = 0": [0, 0, 0, 63, 63, 159, 211, 215, 217, 314, 322, 333], "ζ = 1/8*": [20, 26, 41, 64, 74, 154, 211, 211, 217, 313, 319, 327], "ζ = 1/4*": [37, 51, 65, 75, 92, 145, 202, 209, 217, 311, 312, 320], "ζ = 3/8*": [49, 65, 71, 91, 109, 138, 197, 209, 216, 306, 309, 317], "ζ = 1/2": [55, 64, 80, 90, 127, 127, 196, 208, 216, 303, 308, 317]}, "(ζ, ζ, 0)": {"ζ = 0": [0, 0, 0, 63, 63, 159, 211, 215, 217, 314, 322, 333], "ζ = 1/8*": [32, 38, 52, 72, 76, 151, 206, 213, 216, 311, 319, 322], "ζ = 1/4*": [55, 61, 78, 89, 106, 141, 197, 208, 214, 303, 309, 317], "ζ = 3/8*": [59, 65, 70, 79, 142, 152, 200, 206, 209, 297, 317, 320], "ζ = 1/2": [55, 62, 62, 70, 156, 162, 205, 206, 206, 298, 324, 324]}, "(0, 0, ζ)": {"ζ = 0": [0, 0, 0, 63, 63, 159, 211, 211, 223, 314, 314, 340], "ζ = 1/8*": [16, 16, 29, 64, 64, 155, 210, 210, 223, 313, 313, 340], "ζ = 1/4*": [31, 31, 57, 65, 65, 145, 209, 209, 225, 310, 310, 340], "ζ = 3/8*": [45, 45, 64, 64, 83, 129, 208, 208, 226, 307, 307, 340], "ζ = 1/2": [52, 52, 61, 61, 101, 114, 207, 207, 227, 305, 305, 340]}}, "density_of_states": {"bin_width_cm-1": 20, "percent_of_modes": [0, 1, 9, 17, 7, 2, 6, 7, 0, 4, 20, 0, 0, 0, 2, 21, 2]}, "mean_frequency_cm-1": 174, "mean_frequency_by_element_cm-1": {"Ga": 162, "Al": 282, "Sb": 126}, "debye_temperature_of_the_mean_frequency_K": 333, "widest_gap_cm-1": 70, "branch_groups": [{"branches": 6, "range_cm-1": [0, 162], "kinetic_energy_percent": {"Sb": 77, "Ga": 17}}, {"branches": 3, "range_cm-1": [194, 227], "kinetic_energy_percent": {"Ga": 67, "Sb": 33}}, {"branches": 3, "range_cm-1": [297, 340], "kinetic_energy_percent": {"Al": 87, "Sb": 13}}], "zero_point_energy_meV_per_atom": 32.3, "vibrational_free_energy_meV_per_atom": {"50 K": 31, "100 K": 27, "200 K": 6, "298 K": -25, "600 K": -164, "1000 K": -407}, "vibrational_entropy_J_per_K_mol_atoms": {"50 K": 5.1, "100 K": 13.2, "200 K": 26.1, "298 K": 35.0, "600 K": 51.8, "1000 K": 64.4}, "isochoric_heat_capacity_J_per_K_mol_atoms": {"50 K": 8.3, "100 K": 15.4, "200 K": 21.4, "298 K": 23.2, "600 K": 24.5, "1000 K": 24.8}, "isochoric_specific_heat_at_298_K_J_per_g_K": 0.273, "mean_on_site_force_constant_N_per_m": {"Ga": 126, "Al": 136, "Sb": 151}, "rms_displacement_along_one_axis_at_298_K_Å": {"Ga": 0.107, "Al": 0.105, "Sb": 0.098}, "rms_displacement_along_one_axis_at_0_K_Å": {"Ga": 0.045, "Al": 0.054, "Sb": 0.039}, "rms_displacement_by_axis_at_298_K_Å": {"Ga": {"c": 0.108, "perpendicular to c": 0.106}, "Al": {"c": 0.104, "perpendicular to c": 0.106}, "Sb": {"c": 0.098, "perpendicular to c": 0.099}}}, "ground_state": {"method": "r²SCAN+rVV10", "program": "dft", "energy_above_hull_meV_per_atom": 4, "magnetic_order": "none"}, "notes_on_the_results": {"notes": ["The zone's boundary is listed only where a wave doubles the cell. The softest mode there has 62% of its kinetic energy on Sb and 38% on Ga, and moves the atoms mostly perpendicular to c."]}, "run_times": {"this_property": ["r²SCAN+rVV10 single point (4 atoms, 512 k-points): 9 s on 4 vCPUs (AMD EPYC).", "r²SCAN+rVV10 single point, 27 runs: from 6 s (4 atoms, 512 k-points) to 29 s (16 atoms, 128 k-points) on 16 vCPUs (AMD EPYC), summing to 6.3 min.", "r²SCAN DFPT permittivity and Born charges with their ground state (4 atoms, 245 k-points, 1,568-point k-mesh for the density and further k-points of its own for the field's response): 80 s on 4 vCPUs (AMD EPYC).", "phonopy, phonon spectrum and thermal properties from given force constants (4 atoms): 2 s on 4 vCPUs (AMD EPYC).", "phonopy, phonon density of states from given force constants (4 atoms): 2 s on 4 vCPUs (AMD EPYC).", "phonopy, phonon dispersion from given force constants (4 atoms): 2 s on 4 vCPUs (AMD EPYC).", "Together these used 1.8 vCPU-hours."]}}